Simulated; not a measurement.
{"film": "amorphous In–Ga oxide (In:Ga = 3:1)", "atoms_in_a_cell": {"In": 54, "Ga": 18, "O": 108}, "method": "Plane-wave PAW calculations in our DFT code, on periodic amorphous cells of about 72 metal atoms, which a learned potential quenched and r²SCAN relaxed. The other methods are single points there, and the nuclei are at rest. DD-PBE0 has 1/ε∞ of exact exchange, and HISS is a double range-separated hybrid. DD-RSH-CAM has Thomas and Fermi's range here, counting the d shells, which isn't fitted to ε(q) as the published method's is. In the gaps that share is 0.255 and that range 1.28 Å⁻¹, while for ε∞ DD-PBE0's share is 1.11 over r²SCAN's ε∞ of the cell. The structures are from the one k-point (¼, ¼, ¼), and the levels and masses from a 2×2×2 mesh that includes Γ. Permittivities are by perturbation theory, with the field on a shifted 2×2×2 mesh. The middle of the smooth cutoff is at 540 eV, or 510 in the hybrids and 570 in TASK, and the ageing's trials were at 330.", "film's_making": "The film is modelled by 8 cubic, periodic and stoichiometric cells of 180 atoms, with no surface and no hydrogen of their own. A learned potential cooled each from a melt, at 10 K/ps from 1,900 to 700 K, at no pressure. r²SCAN relaxed the cells to zero pressure, though a cube keeps a shear stress of about 1 GPa, and aged them: it put a vacancy (neutral, and +2) or a proton at each O, or a hydride beside each metal atom, relaxed, undid that and relaxed again, and kept any form that was over 0.04 eV lower with no O–O or metal–metal bond. A wider search can still find lower ones. A sputtered or ALD film isn't made so, and its structure may differ.", "definitions": "The gap is from the highest filled level to the lowest empty one. The former is a localised tail state, so it isn't a Tauc gap. An edge's zero is the electrostatic potential within 0.5 Å of the O nuclei, less the free atom's, as a mean. It depends on the PAW datasets, so only changes between films in one method mean anything. Those aren't band offsets, since the zero moves with O's neighbours, as a core level does. The mass is the mean of three at the conduction band's minimum, with no carriers. The ions' part is harmonic and at fixed strain, and one soft mode can raise it greatly, so a film's is its cells' median. A metal atom is bonded to each O within 2.65 Å for In, 2.4 for Ga and 2.5 for Zn. The number of atoms that a state is spread over is the inverse of the sum of their shares' squares. Bragg strength is the mean of the three largest |⟨exp(ik·r)⟩|², and crystal-like atoms are counted by Steinhardt's q₆, each for the more ordered of the cations and the anions. A cell that passed 0.35 or 25% was dropped.", "known_errors": "In one cell of InGaZnO₄, Γ alone gave gaps within 0.05 eV (1.1%) of this mesh's in r²SCAN, TASK, HSE06, PBE0, DD-RSH-CAM and G₀W₀, and finer meshes raised r²SCAN's ε∞ by 0.4%. G₀W₀'s gap there, at Γ, was 21% wider from HSE06 than from r²SCAN. Before any ageing, eight cells of InGaZnO₄ that were three times as large had mean gaps at Γ 11 ± 4% narrower in r²SCAN and 7 ± 2% in HSE06 than eight of this size (with standard errors). So the gap isn't converged in size, probably since a larger cell holds a deeper tail state. In r²SCAN those cells were 1.3 ± 0.8% denser, and their mean bonds 0.1 to 0.2% longer. For ten cells drawn at random across the films, r²SCAN in VASP (at 600 eV, with its own PAW datasets) gave gaps at Γ 1.2 to 2.7% narrower than our DFT code's, and pressures of 0.8 to 1.1 GPa, which our DFT code's stiffnesses turn into 0.8 to 1.2% more volume. With harder datasets, at 750 eV and Γ alone, one of them had −0.6 GPa.", "lab_check": "Against measured films, r²SCAN's densities of InGaZnO₄, In₂O₃ and Ga₂O₃ were 2.3% off and the peaks of six bond lengths 0.9% (root mean squares), within our bars of 5 and 2%. Ten measured gaps, of eight compositions from In:Ga:Zn 1:0:1 to Ga₂O₃, were compared with the nearest of ours. On average HSE06's were 21% too narrow, which misses our bar of 15%, r²SCAN's 56%, TASK's 25% and those of G₀W₀ on r²SCAN 6%, while HISS's were 8% too wide, DD-PBE0's 9% and DD-RSH-CAM's 34%. A measured gap is an extrapolated onset, which leaves out the tail states that set these. HSE06's changes with composition were off by 18% of the measured changes (0.14 eV), within our bar of 50%. With no bar set, for InGaZnO₄ and Ga₂O₃ the root of DD-PBE0's ε∞ was 3 to 5% under the refractive index at 620 to 980 nm, and that ε∞ with the ions' part was 1 and 10% over the static permittivity. The masses and edges weren't checked.", "cell": 1, "structure_in_r²SCAN": {"cube's_side_Å": 13.272, "positions_Å": ["In 6.708 12.909 6.481", "In 1.505 8.680 3.741", "In 12.558 7.557 1.319", "In 12.898 5.129 4.449", "In 6.933 11.003 3.313", "In 3.634 11.336 5.127", "In 7.498 3.831 3.623", "In 12.750 4.191 1.212", "In 2.035 1.874 2.075", "In 1.919 3.120 9.368", "In 13.075 5.778 11.083", "In 11.611 10.060 3.685", "In 5.244 12.003 9.516", "In 2.324 5.992 2.086", "In 4.185 12.099 1.962", "In 6.468 11.413 12.702", "In 6.230 9.427 6.850", "In 3.915 1.325 7.461", "In 9.588 3.540 9.874", "In 9.859 7.114 8.923", "In 3.033 6.620 10.002", "In 7.270 3.522 12.449", "In 6.954 0.773 1.280", "In 1.333 0.703 11.401", "In 4.399 1.143 12.220", "In 12.143 1.806 3.857", "In 11.520 7.773 5.972", "In 2.257 3.825 12.591", "In 7.172 1.343 9.436", "In 6.827 6.027 10.063", "In 11.715 0.414 9.544", "In 12.180 2.742 11.762", "In 4.420 7.011 4.694", "In 9.121 0.434 3.997", "In 0.016 11.005 11.354", "In 12.170 0.544 0.842", "In 9.974 5.816 12.409", "In 8.636 11.566 9.566", "In 1.055 12.672 4.052", "In 8.192 8.804 11.901", "In 10.471 2.349 6.846", "In 9.647 2.813 1.530", "In 4.782 1.308 4.251", "In 0.138 8.110 8.849", "In 1.559 12.570 8.176", "In 9.536 11.762 0.994", "In 1.069 2.634 6.264", "In 12.258 4.913 7.677", "In 7.263 2.833 6.554", "In 1.907 8.268 12.464", "In 2.983 8.742 7.446", "In 4.936 8.919 1.927", "In 4.722 3.683 1.494", "In 1.882 5.853 6.486", "Ga 3.308 11.093 12.325", "Ga 11.434 8.682 11.464", "Ga 7.013 6.425 6.840", "Ga 4.740 4.645 7.838", "Ga 11.322 12.616 6.106", "Ga 5.290 9.089 10.195", "Ga 11.154 10.361 8.542", "Ga 3.530 3.952 4.700", "Ga 7.698 7.903 4.187", "Ga 9.033 10.297 6.007", "Ga 4.912 6.368 12.798", "Ga 9.319 0.649 12.047", "Ga 7.410 6.124 1.128", "Ga 0.263 10.548 6.220", "Ga 12.730 10.678 0.972", "Ga 10.160 6.056 2.706", "Ga 9.560 5.358 5.566", "Ga 9.117 8.599 1.638", "O 2.897 0.092 3.086", "O 2.580 7.721 5.482", "O 10.404 9.292 5.158", "O 6.022 10.094 8.821", "O 2.935 12.828 11.954", "O 12.379 9.589 10.095", "O 11.718 7.044 12.233", "O 8.655 7.339 0.065", "O 5.591 0.504 10.630", "O 5.493 7.428 6.529", "O 11.094 4.449 11.249", "O 10.667 1.060 2.460", "O 1.647 11.883 6.231", "O 2.022 10.749 3.915", "O 3.538 10.445 0.757", "O 0.053 9.432 2.209", "O 8.569 4.753 0.290", "O 12.231 3.530 5.939", "O 10.352 6.108 7.067", "O 10.750 1.046 5.186", "O 1.597 4.337 4.960", "O 8.678 2.285 8.121", "O 4.841 10.704 3.449", "O 10.599 1.652 10.856", "O 1.520 3.986 1.633", "O 10.801 11.750 9.806", "O 6.118 5.258 11.960", "O 5.196 12.896 0.255", "O 10.656 12.979 12.946", "O 1.038 4.207 7.769", "O 3.901 5.163 6.222", "O 3.677 5.166 0.377", "O 8.500 0.142 10.515", "O 12.186 6.347 9.262", "O 0.213 4.352 12.520", "O 13.113 9.093 5.086", "O 7.637 10.639 11.158", "O 6.461 7.942 11.016", "O 4.668 13.079 5.766", "O 7.104 11.052 5.576", "O 3.841 3.201 8.467", "O 1.027 7.489 10.735", "O 8.959 5.717 10.401", "O 7.967 8.661 5.933", "O 13.065 6.338 6.235", "O 10.817 8.188 2.338", "O 1.121 6.957 0.506", "O 3.831 5.376 3.496", "O 5.751 0.064 2.889", "O 9.405 4.362 2.955", "O 0.271 0.764 2.434", "O 2.788 2.252 11.134", "O 3.321 2.301 5.640", "O 9.829 8.528 10.592", "O 12.181 11.282 7.285", "O 7.875 6.124 5.163", "O 0.419 12.549 9.972", "O 5.873 7.237 0.822", "O 1.099 9.663 7.728", "O 9.245 9.846 0.272", "O 5.915 8.020 3.685", "O 10.858 6.166 4.451", "O 11.435 2.727 0.493", "O 8.368 12.339 2.639", "O 0.084 1.981 10.148", "O 0.488 6.661 3.135", "O 3.177 7.933 2.620", "O 8.447 6.901 2.572", "O 0.091 12.051 13.220", "O 7.719 1.028 5.416", "O 9.710 11.953 5.439", "O 8.315 9.398 3.164", "O 3.744 8.559 9.398", "O 11.353 11.324 2.014", "O 3.727 7.422 11.910", "O 11.387 8.533 7.963", "O 9.333 10.416 7.909", "O 7.978 12.768 13.218", "O 7.062 12.526 8.480", "O 6.366 10.327 1.226", "O 3.264 2.265 0.443", "O 11.313 5.764 1.263", "O 12.265 3.706 3.134", "O 4.854 10.689 11.281", "O 8.013 1.985 2.667", "O 5.989 1.511 7.612", "O 1.960 4.877 10.646", "O 6.548 4.672 7.392", "O 1.753 1.391 7.899", "O 0.355 1.583 12.959", "O 3.598 12.726 8.530", "O 11.498 0.596 7.541", "O 12.394 9.536 12.809", "O 5.920 3.160 4.801", "O 4.265 10.027 6.526", "O 3.740 2.774 3.095", "O 12.521 11.772 4.768", "O 1.930 7.006 8.194", "O 4.853 5.807 9.270", "O 7.585 3.202 10.444", "O 11.101 3.467 8.509", "O 7.775 7.052 8.386", "O 9.059 3.616 5.633", "O 1.888 10.135 11.670", "O 0.476 1.157 5.018", "O 8.639 2.019 13.104", "O 6.466 4.705 2.004", "O 5.861 2.370 0.192"], "greatest_shear_stress_from_being_held_cubic_GPa": 0.9}, "network_in_r²SCAN": {"percent_of_atoms_by_their_number_of_bonds": {"In": {"4": 4, "5": 37, "6": 57, "7": 2}, "Ga": {"4": 44, "5": 56}, "O": {"3": 45, "4": 55}}, "bonds'_quartiles_Å": {"In–O": [2.111, 2.154, 2.232], "Ga–O": [1.854, 1.894, 1.94]}, "percent_of_linked_polyhedra_that_share": {"a corner": 71, "an edge": 29, "a face": 0}, "radius_of_a_cell's_widest_void_to_the_nuclei_Å": 2.5, "Bragg_strength": 0.17, "percent_of_crystal-like_atoms": 4, "mean_Bader_charges_e": {"In": 1.94, "Ga": 1.95, "O": -1.3}}, "edge_states_in_HSE06": {"highest_filled": {"atoms_that_it_is_spread_over": 5, "percent_on": {"In": 4, "Ga": 1, "O": 95}}, "lowest_empty": {"atoms_that_it_is_spread_over": 155, "percent_on": {"In": 40, "Ga": 7, "O": 53}}}, "warnings_on_these_values": ["permittivities: soft_polar_mode"], "values": {"gap, in eV": {"r²SCAN": 1.26, "TASK": 2.2, "HSE06": 2.26, "HISS": 3.22, "DD-PBE0": 3.0, "DD-RSH-CAM": 3.72, "G₀W₀ on r²SCAN": 2.53}, "valence edge against a reference at the O atoms, in eV": {"r²SCAN": -10.41, "TASK": -10.95, "HSE06": -11.16, "HISS": -12.22, "DD-PBE0": -11.6, "DD-RSH-CAM": -12.35}, "conduction edge against a reference at the O atoms, in eV": {"r²SCAN": -9.15, "TASK": -8.75, "HSE06": -8.89, "HISS": -8.99, "DD-PBE0": -8.6, "DD-RSH-CAM": -8.63}, "electron's effective mass, in m₀": {"r²SCAN": 0.208, "TASK": 0.26, "HSE06": 0.23}, "optical permittivity ε∞": {"r²SCAN": 4.3, "DD-PBE0": 3.93}, "ions' part of the static permittivity": {"r²SCAN": 11.9}, "density, in g/cm³": {"r²SCAN": 6.52}, "mean In–O bond, in Å": {"r²SCAN": 2.184}, "mean Ga–O bond, in Å": {"r²SCAN": 1.916}, "mean number of bonds of In": {"r²SCAN": 5.57}, "mean number of bonds of Ga": {"r²SCAN": 4.56}, "mean number of bonds of O": {"r²SCAN": 3.55}}, "ageing_in_r²SCAN": {"trials": 507, "of_which_lowered_the_cell": 7, "lower_forms_taken": 4, "each_cell's_fall_in_energy_eV": [1.1], "like_trials_afterwards_at_random_sites": 24, "falls_of_over_0.04_eV_in_those": []}, "note_on_the_runs": "A run of the ageing, or of its test, holds dozens to hundreds of relaxations, of which only the longest gives the steps and atoms below. A figure in a warning there is one run's.", "run_times": ["anneals by molecular dynamics, and relaxations with a learned potential, and not DFT, 7 runs (180 atoms): 164 to 1,114 s each on one shared H100.", "r²SCAN relaxation of the atoms and the volume, in our DFT code (180 atoms): 60 s on 16 vCPUs (AMD EPYC).", "r²SCAN relaxations that age the cell, in our DFT code, 2 runs (179 to 181 atoms): 509 to 1,212 s each on one H200.", "r²SCAN relaxation of the atoms and the volume, in our DFT code (180 atoms): 11 s on one H200.", "permittivities by perturbation theory, in r²SCAN and then DD-PBE0, in our DFT code (180 atoms): 197 s on one H200.", "single points in r²SCAN, TASK, HSE06, HISS, DD-PBE0, DD-RSH-CAM, with the search for lower states, in our DFT code (180 atoms): 266 s on one H200.", "G₀W₀ on r²SCAN, in our DFT code (180 atoms): 47 s on one H200.", "effective masses by perturbation theory, in r²SCAN, TASK and HSE06, in our DFT code (180 atoms): 24 s on one H200.", "r²SCAN relaxations that test the cell's ageing, in our DFT code (179 atoms): 100 s on one H200."]}